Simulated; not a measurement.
{"formula": "Ag4NiF6", "space_group": "P4/mnc", "property": "effective masses", "method": {"name": "r²SCAN+U without spin–orbit coupling or phonons, as the bare bands' conductivity masses, averaged over each edge's carriers at 300 K", "program": "The DFT code and BoltzTraP2 26.3.1"}, "notes": ["A carrier's mass is the harmonic mean over directions.", "The distance to the next band is the least at one k-point, among the states within 0.1 eV of the edge.", "A density-of-states mass is that of one band with both spins which would hold as many carriers.", "Spin–orbit coupling splits a degenerate valence top, and can make the holes' density-of-states mass lighter.", "The moments are held in their order, which a real crystal may have lost at 300 K. Another order, even of nearly the same energy, can halve or double a heavy mass.", "These masses can depend strongly on the U, and with the same U two codes differed by a quarter in one of our tests. Real carriers in such a crystal may hop as small polarons, which are left out.", "The remaining notes are on the crystal's structure and ground state.", "In our tests on five chlorides and bromides, the gap in r²SCAN with a U was up to 1.5 eV too narrow. We have tested no fluoride, whose gap may be several eV too narrow.", "r²SCAN+U can choose the wrong magnetic order, or give one to a crystal that really has none."], "caution": "Some of these results are doubtful; see the notes after them.", "values": {"electron_mass_mₑ": 0.47, "electron_masses_by_direction_mₑ": {"in the ab plane": 0.48, "along c": 0.45}, "electron_density_of_states_mass_mₑ": 0.39, "effective_density_of_conduction_states_at_300_K_per_cm3": 6.1e+18, "conduction_bottom_at": "Γ", "distance_to_the_next_conduction_band_of_its_spin_eV": 2.55, "distance_to_the_conduction_bottom_of_the_other_spin_eV": 0.02, "hole_mass_mₑ": 5.8, "hole_masses_by_direction_mₑ": {"in the ab plane": 4.4, "along c": 15}, "hole_density_of_states_mass_mₑ": 6.9, "effective_density_of_valence_states_at_300_K_per_cm3": 4.6e+20, "valence_top_at": "Γ", "distance_to_the_next_valence_band_of_its_spin_eV": 0.0, "distance_to_the_valence_top_of_the_other_spin_eV": 0.02}, "structure": {"cell": {"a": 6.529, "c": 7.132}, "sites": [["Ag", "8g", 0.1515, 0.6515, 0.25], ["Ni", "2a", 0, 0, 0], ["F", "4e", 0, 0, 0.2771], ["F", "8h", 0.1019, 0.2927, 0]], "relaxed_in": "r²SCAN+U (U = 2.4 eV on Ni)", "starting_structure": "a calculated one from the Alexandria database"}, "ground_state": {"method": "r²SCAN+U", "program": "dft", "energy_above_hull_meV_per_atom": 51, "magnetic_order": "ferromagnetic", "kind_of_order_is_decided_in_this_method": false}, "notes_on_the_results": {"notes": ["Two bands of one spin meet at the valence top, to within 5 meV.", "The gap of these bands, 1.17 eV, is well under HSE06's, 2.57, but HSE06 can overstate the gaps of such compounds, so either may be the nearer.", "The remaining notes are on the crystal's structure and ground state.", "The magnetic order is undecided, since the lowest states are too close to rank with confidence."], "on_the_method": {"known_error": "We have no test on magnets or on bands as narrow as its holes', whose masses depend strongly on the functional and the U, and whose real carriers often hop as small polarons."}}, "run_times": {"this_property": ["r²SCAN+U single point with band energies, 7 runs (22 atoms, 128 k-points, spin-polarised): from 16 s (bands at 30 k-points) to 60 s (bands at 160 k-points) on 16 vCPUs, summing to 4.6 min.", "BoltzTraP2, band interpolation and Boltzmann transport (22 atoms, 27 bands, 218 irreducible k-points): 9 s on 4 vCPUs (AMD EPYC).", "Together these used 74 vCPU-minutes."]}}